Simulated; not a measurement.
{"formula": "BaAu3Ge", "space_group": "P4/nmm", "property": "dilute substitutional solute", "of": {"solute": "Nb"}, "method": {"name": "r²SCAN supercell, relaxed in a fixed cell and corrected for its strain", "program": "dft", "known_error": "In pure non-magnetic metals, plain r²SCAN missed 22 measured heats of solution by 0.13 eV on average and up to 0.5, 32 changes of volume by 0.6 Å³ and up to 3.8, with transition metals' the worst, and 18 bindings with a vacancy by 0.07 eV and up to 0.2, and all three heats at saturation were 0.3 to 0.7 eV too high; no compound was checked."}, "notes": ["One atom of Nb took the place of one of Au or Ge or Ba in a supercell of 60 atoms that repeats every 10.8 Å, and the atoms were relaxed in the fixed cell. Each of four unlike sites was calculated.", "An element's sites are numbered in the order in which the structure lists them.", "The values leave out spin–orbit coupling."], "structure": {"origin_choice": 2, "cell": {"a": 6.538, "c": 5.498}, "sites": [["Ba", "2a", 0.75, 0.25, 0], ["Au", "2c", 0.25, 0.25, 0.1764], ["Au", "4e", 0, 0, 0.5], ["Ge", "2c", 0.25, 0.25, 0.7145]], "relaxed_in": "r²SCAN", "starting_structure": "a calculated one from the Materials Cloud three-dimensional crystals database, as copied in the data set Massive Atomic Diversity"}, "values": {"replaces": "Au", "site": ["Au", "4e", 0, 0, 0.5], "heat_of_solution_from_its_element_eV": 1.07, "chemical_potential_of_the_replaced_atom_for_that_heat_from_its_element_eV": -0.32, "replaces_at_saturation": "Ge", "heat_of_solution_at_saturation_eV": 1.83, "change_of_volume_Å3_per_solute_atom": 6.6, "solute_moment_μB": 1.0}, "ground_state": {"method": "r²SCAN", "program": "dft", "energy_above_hull_meV_per_atom": 0, "magnetic_order": "none"}, "notes_on_the_results": {"notes": ["Its heat of solution on Au2 is 1.07 eV, counted from bcc Nb (space group Im-3m). That is for the growth of the host that favours the solute most, with a chemical potential, counted from the element at 0 K, of −0.32 eV for Au, in equilibrium with solid BaAu₂ from the Materials Project and solid Ba₂AuGe₃ from OQMD. The heat would be 1.13 eV on Ge, 1.74 eV on Ba and 1.94 eV on Au1, in the growth that favours each. So those differences needn't be site preferences. The Nb prefers the site of Au2 to that of Ge by 0.22 eV where the host is grown poorest in Au, the site of Ge to that of Au2 by 0.10 eV where it is poorest in Ge, and the site of Au2 to that of Ge by 0.01 eV where it is poorest in Ba. At saturation the heat on Ge is 1.83 eV, with chemical potentials, counted from the elements at 0 K, of −0.71 eV for Nb and −0.31 eV for Ge, in equilibrium with solid BaAu₅ from the Materials Project, solid BaAu₂ from the Materials Project and solid Nb₅Ge₃ from Alexandria. That heat depends on how stable solid Nb₅Ge₃ really is, for which only a predicted structure was used. The higher the heat at saturation, the less dissolves.", "With the Nb on Au2, relaxing moves the nearest atoms: 2 Ge by 0.07 Å outwards; 2 Au by 0.09 Å inwards. The Nb stays on the site, and as nearest neighbours has 2 Ge at 2.66 Å and 6 Au at 2.82 to 2.93 Å. By the cell's stress and the host's bulk modulus, each atom of Nb would swell the crystal by 6.6 Å³, or 28% of a mean atom's volume. The Nb has a moment of 1.04 μB. A real solute's may fluctuate or be screened, which this calculation can't show, and its size and heat depend on it. The cell has a net moment of 1.57 μB, along the solute's.", "On Ge the Nb would change the volume by +11.1 Å³, has next to no moment, and has 6 Au at 2.58 to 2.74 Å. On Ba it would change the volume by −9.4 Å³, ends 0.91 Å off the site, has a moment of 1.06 μB, and has 6 Au at 2.70 to 2.99 Å and 1 Ge at 2.79 Å. On Au1 it would change the volume by +9.6 Å³, ends 0.60 Å off the site, has next to no moment, and has 2 Ge at 2.46 to 2.63 Å and 4 Au at 2.66 to 2.71 Å.", "No site between the atoms was calculated. Each cell was relaxed again after the Nb had been pushed 0.3 Å off its place, so that no symmetry could hold it. That gained no more than 0.02 eV. A lower form may still have been missed. Zero-point motion and the entropy of vibrations are left out."]}, "run_times": {"this_property": ["Choice of a supercell: 3 s on 16 vCPUs (AMD EPYC).", "r²SCAN single point, 11 runs: from 57 s (10 atoms, 720 k-points) to 11 min (60 atoms, 120 k-points, spin-polarised) on 16 vCPUs (AMD EPYC), summing to 40 min.", "r²SCAN relaxation in a fixed cell, 14 runs (60 atoms, 12 k-points): from 57 s (5 steps) to 6.4 min (spin-polarised, 9 steps) on 16 vCPUs (AMD EPYC), summing to 30 min.", "Together these used 19 vCPU-hours.", "Its runs, timed or not, include those on the perfect crystal, but not any shared ones behind its elements' energies and its competing phases."]}}